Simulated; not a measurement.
{"material": "Pb(001) on N-ended Ta₂N(0001) (ε-Fe₂N structure)", "family": "metal films on conducting carbides and nitrides", "design": {"metal": "Pb(001)", "substrate": "Ta2N(0001):N"}, "interface": "Pb(001) on N-ended Ta₂N(0001) (ε-Fe₂N structure)", "metal_structure": "fcc", "model": "A clean film on a clean face, at 0 K. It is strained to a common cell with at least six of its atoms to a layer, and never to a smaller one or a multiple of that, even where the two lattices match, so it usually meets the face at many different sites. The work of adhesion is the work to part them, or twice the metal's surface energy if that is less. The contact angle follows from it by the Young–Dupré equation.", "method": "r²SCAN+rVV10 with PAW at 450 eV, in the DFT code. The learned potential PET-MAD searched for the face's reconstruction and the film's placing, and DFT relaxed the lowest that it found, with the ceramic's lower half held and the film's outer layers rigid. There is no dipole correction. The metal's surface energy is for the film's own strain, by r²SCAN+rVV10, with its own PAW datasets and a smooth cutoff centred on 330 eV. The crystal was strained in the plane as the film is, and its planes' spacing was relaxed. A slab of eight such planes, with one cell in the plane and so no room to reconstruct, was relaxed, and counted from that crystal. With no strain that method gives 0.47 J/m², against 0.47 at 450 eV in the DFT code. Each material's crystal, the ceramic's surface energy and an insulator's band edges were calculated once beforehand, and aren't among this design's timed runs. The crystals and edges are from the DFT code, and a surface energy whose method isn't given above is from the DFT code.", "check_against_measurements": {"summary": "The work of adhesion was compared with published wetting, mostly read at second hand (Samsonov 1980, Xiao 1996, Nicholas 1998, Frage 2002, and others). Nearly all is of liquid drops, whose works were divided by 0.78, the median ratio of the liquids' measured tensions to the calculated surface energies. Only six pairs on these crystals were scored, too few for a verdict. Changes between Ag, Cu, Co and Ni on TiN were 0.89 J/m² off, against 1.68 for predicting none. The one change of substrate was 2.7 J/m² off, against a single doubtful angle for Co on ZrN, so the least change is supported only for a change of metal. On TiN and TiC, Ag, Cu, Co and Sn came out 0.5 to 1.2 J/m² too high. Pairs that reacted in the laboratory or were disputed were left out, though some are allowed here, such as Co on TiC. The angle was not scored, and the height is unchecked. Those six are all on the rock salt structure. Two that were found later, Cu on Mo₂C and Ag on Ti₂SnC, were missed by 0.1 and 0.2 J/m². The second was calculated to wet fully, so its value is just twice silver's surface energy. The other structures are unchecked, as are films of Sb, Bi and compounds.", "properties": {"work of adhesion": {"bar": "missed, with an error in a change of 1.30 J/m² where at most 0.45 was allowed, on 4 independent changes where 8 were needed", "least_change_taken_as_resolved": "1.5 J/m²"}}}, "warnings": ["This face's ending names its highest atoms, or an ionic crystal's highest cation, which needn't make up its whole outer plane."], "caution": "Some of these results are doubtful; see the notes after them.", "work_of_adhesion_J_per_m2": 0.74, "work_to_part_J_per_m2": 0.74, "work_to_part_before_sides_relax_J_per_m2": 0.94, "work_to_part_by_PET_MAD_J_per_m2": 0.67, "given_back_as_sides_relax_J_per_m2": {"film": 0.12, "ceramic": 0.08}, "contact_angle_degrees": 65, "metal_surface_energy_J_per_m2": 0.52, "ceramic_surface_energy_mean_of_both_faces_J_per_m2": 3.24, "first_layer_above_highest_ceramic_atom_angstrom": 2.16, "first_layer_to_nearest_ceramic_atom": {"Pb–Ta": {"least_angstrom": 3.23, "mean_angstrom": 3.48, "film_atoms": 9, "film_atoms_near_the_least": 5, "near_means_within_angstrom": 0.35}, "Pb–N": {"least_angstrom": 2.42, "mean_angstrom": 2.8, "film_atoms": 9, "film_atoms_near_the_least": 5, "near_means_within_angstrom": 0.35}}, "in_the_top_angstrom_of_a_cell_of_the_bare_face": "2 N and 3 Ta", "area_angstrom2": 120.7, "film_principal_strains": [0.0656, 0.0254], "angle_as_laid_between_film_shortest_in_plane_bond_and_face_shortest_repeat_degrees": 16.1, "k_mesh": [5, 1, 1], "crystals": ["Ta₂N is indexed in P-31m, with a = 5.279 Å, c = 4.921 Å, as DFT relaxed it. It started from the Materials Project's entry mp-1079438, which PET-MAD relaxed first."], "structure_relaxed_by_PET_MAD": {"cell_angstrom": [[5.279, 0.0, 0.0], [2.639, 22.858, 0.0], [0.0, 0.0, 28.747]], "elements": ["Ta", "Ta", "Ta", "Ta", "Ta", "Ta", "Ta", "Ta", "Ta", "Ta", "Ta", "Ta", "Ta", "Ta", "Ta", "N", "N", "N", "N", "N", "Ta", "Ta", "Ta", "Ta", "Ta", "Ta", "Ta", "Ta", "Ta", "Ta", "Ta", "Ta", "Ta", "Ta", "Ta", "N", "N", "N", "N", "N", "N", "N", "N", "N", "N", "Ta", "Ta", "Ta", "Ta", "Ta", "Ta", "Ta", "Ta", "Ta", "Ta", "Ta", "Ta", "Ta", "Ta", "Ta", "N", "N", "N", "N", "N", "Ta", "Ta", "Ta", "Ta", "Ta", "Ta", "Ta", "Ta", "Ta", "Ta", "Ta", "Ta", "Ta", "Ta", "Ta", "N", "N", "N", "N", "N", "N", "N", "N", "N", "N", "Pb", "Pb", "Pb", "Pb", "Pb", "Pb", "Pb", "Pb", "Pb", "Pb", "Pb", "Pb", "Pb", "Pb", "Pb", "Pb", "Pb", "Pb", "Pb", "Pb", "Pb", "Pb", "Pb", "Pb", "Pb", "Pb", "Pb", "Pb", "Pb", "Pb", "Pb", "Pb", "Pb", "Pb", "Pb", "Pb"], "positions_angstrom": [[1.722, 2.978, 5.5], [4.362, 7.549, 5.5], [1.722, 12.121, 5.5], [4.362, 16.693, 5.5], [7.001, 21.264, 5.5], [4.36, 1.595, 5.501], [1.721, 6.167, 5.501], [4.36, 10.738, 5.501], [7.0, 15.31, 5.501], [4.36, 19.882, 5.501], [4.482, 22.858, 5.504], [4.483, 4.571, 5.504], [1.843, 9.143, 5.504], [4.482, 13.714, 5.504], [7.122, 18.286, 5.504], [0.001, 0.0, 6.625], [2.64, 4.572, 6.625], [5.28, 9.144, 6.625], [2.64, 13.715, 6.625], [5.28, 18.287, 6.625], [0.874, 1.514, 7.87], [3.513, 6.085, 7.87], [6.152, 10.657, 7.87], [3.513, 15.229, 7.87], [6.152, 19.8, 7.87], [3.513, 3.058, 7.87], [6.152, 7.63, 7.87], [3.513, 12.202, 7.87], [6.152, 16.774, 7.87], [3.513, 21.345, 7.87], [3.531, 0.0, 7.868], [0.892, 4.572, 7.868], [3.531, 9.143, 7.868], [6.171, 13.715, 7.868], [3.531, 18.287, 7.868], [2.639, 1.524, 9.115], [5.279, 6.096, 9.115], [2.639, 10.667, 9.115], [5.279, 15.239, 9.115], [2.639, 19.811, 9.115], [5.279, 3.048, 9.115], [2.64, 7.62, 9.115], [5.279, 12.191, 9.115], [2.639, 16.763, 9.115], [5.279, 21.335, 9.115], [1.755, 3.043, 10.371], [4.395, 7.609, 10.381], [1.755, 12.19, 10.377], [4.396, 16.751, 10.366], [7.036, 21.328, 10.382], [4.394, 1.52, 10.377], [1.755, 6.101, 10.377], [4.395, 10.666, 10.371], [1.756, 15.241, 10.379], [4.398, 19.817, 10.363], [1.766, -0.003, 10.38], [4.406, 4.568, 10.375], [1.766, 9.142, 10.377], [4.404, 13.714, 10.378], [7.051, 18.285, 10.366], [-0.0, -0.001, 11.571], [2.642, 4.57, 11.559], [5.282, 9.148, 11.563], [2.639, 13.717, 11.568], [5.286, 18.288, 11.532], [0.893, 1.536, 12.812], [3.53, 6.117, 12.783], [6.177, 10.692, 12.8], [3.529, 15.266, 12.801], [6.176, 19.826, 12.77], [3.54, 3.024, 12.793], [0.887, 7.6, 12.791], [3.532, 12.178, 12.813], [6.177, 16.748, 12.769], [3.529, 21.308, 12.808], [3.5, -0.0, 12.827], [0.856, 4.563, 12.793], [3.494, 9.15, 12.798], [6.138, 13.715, 12.82], [3.497, 18.288, 12.755], [2.642, 1.516, 13.802], [5.274, 6.094, 13.803], [2.639, 10.667, 13.775], [5.287, 15.264, 13.809], [2.638, 19.785, 13.776], [5.277, 3.045, 13.772], [2.634, 7.61, 13.804], [5.275, 12.198, 13.792], [2.638, 16.784, 13.782], [5.287, 21.306, 13.814], [2.445, 7.977, 16.221], [5.086, 5.598, 16.21], [2.434, 3.474, 15.787], [2.526, 13.379, 15.684], [5.092, 10.057, 15.759], [2.291, 18.194, 16.049], [5.067, 15.638, 16.194], [2.554, 23.107, 15.663], [5.016, 20.732, 16.169], [5.053, 8.056, 18.499], [2.425, 5.502, 18.502], [-0.181, 2.75, 18.081], [5.112, 12.911, 18.093], [2.458, 10.817, 18.066], [4.951, 18.191, 18.43], [2.4, 15.624, 18.385], [5.14, 23.46, 18.064], [2.357, 20.819, 18.353], [2.418, 8.052, 20.77], [5.058, 5.512, 20.77], [2.418, 2.972, 20.77], [2.418, 13.131, 20.77], [5.058, 10.592, 20.77], [2.418, 18.211, 20.77], [5.058, 15.671, 20.77], [2.418, 23.291, 20.77], [5.058, 20.751, 20.77], [5.058, 8.052, 23.247], [2.418, 5.512, 23.247], [-0.221, 2.972, 23.247], [5.058, 13.131, 23.247], [2.418, 10.592, 23.247], [5.058, 18.211, 23.247], [2.418, 15.671, 23.247], [5.058, 23.291, 23.247], [2.418, 20.751, 23.247]]}, "structure_relaxed_by_DFT": {"cell_angstrom": [[5.279, 0.0, 0.0], [2.639, 22.858, 0.0], [0.0, 0.0, 28.747]], "elements": ["Ta", "Ta", "Ta", "Ta", "Ta", "Ta", "Ta", "Ta", "Ta", "Ta", "Ta", "Ta", "Ta", "Ta", "Ta", "N", "N", "N", "N", "N", "Ta", "Ta", "Ta", "Ta", "Ta", "Ta", "Ta", "Ta", "Ta", "Ta", "Ta", "Ta", "Ta", "Ta", "Ta", "N", "N", "N", "N", "N", "N", "N", "N", "N", "N", "Ta", "Ta", "Ta", "Ta", "Ta", "Ta", "Ta", "Ta", "Ta", "Ta", "Ta", "Ta", "Ta", "Ta", "Ta", "N", "N", "N", "N", "N", "Ta", "Ta", "Ta", "Ta", "Ta", "Ta", "Ta", "Ta", "Ta", "Ta", "Ta", "Ta", "Ta", "Ta", "Ta", "N", "N", "N", "N", "N", "N", "N", "N", "N", "N", "Pb", "Pb", "Pb", "Pb", "Pb", "Pb", "Pb", "Pb", "Pb", "Pb", "Pb", "Pb", "Pb", "Pb", "Pb", "Pb", "Pb", "Pb", "Pb", "Pb", "Pb", "Pb", "Pb", "Pb", "Pb", "Pb", "Pb", "Pb", "Pb", "Pb", "Pb", "Pb", "Pb", "Pb", "Pb", "Pb"], "positions_angstrom": [[1.722, 2.978, 5.5], [4.362, 7.549, 5.5], [1.722, 12.121, 5.5], [4.362, 16.693, 5.5], [7.001, 21.264, 5.5], [4.36, 1.595, 5.501], [1.721, 6.167, 5.501], [4.36, 10.738, 5.501], [7.0, 15.31, 5.501], [4.36, 19.882, 5.501], [4.482, 22.858, 5.504], [4.483, 4.571, 5.504], [1.843, 9.143, 5.504], [4.482, 13.714, 5.504], [7.122, 18.286, 5.504], [0.001, 0.0, 6.625], [2.64, 4.572, 6.625], [5.28, 9.144, 6.625], [2.64, 13.715, 6.625], [5.28, 18.287, 6.625], [0.874, 1.514, 7.87], [3.513, 6.085, 7.87], [6.152, 10.657, 7.87], [3.513, 15.229, 7.87], [6.152, 19.8, 7.87], [3.513, 3.058, 7.87], [6.152, 7.63, 7.87], [3.513, 12.202, 7.87], [6.152, 16.774, 7.87], [3.513, 21.345, 7.87], [3.531, 0.0, 7.868], [0.892, 4.572, 7.868], [3.531, 9.143, 7.868], [6.171, 13.715, 7.868], [3.531, 18.287, 7.868], [2.639, 1.524, 9.115], [5.279, 6.096, 9.115], [2.639, 10.667, 9.115], [5.279, 15.239, 9.115], [2.639, 19.811, 9.115], [5.279, 3.048, 9.115], [2.64, 7.62, 9.115], [5.279, 12.191, 9.115], [2.639, 16.763, 9.115], [5.279, 21.335, 9.115], [1.752, 3.041, 10.372], [4.391, 7.611, 10.376], [1.754, 12.189, 10.375], [4.398, 16.753, 10.364], [7.035, 21.327, 10.378], [4.394, 1.525, 10.376], [1.752, 6.103, 10.375], [4.392, 10.672, 10.372], [1.756, 15.246, 10.377], [4.399, 19.82, 10.364], [1.768, -0.0, 10.377], [4.403, 4.569, 10.369], [1.764, 9.146, 10.371], [4.406, 13.714, 10.376], [7.05, 18.287, 10.36], [-0.002, -0.005, 11.563], [2.638, 4.568, 11.552], [5.277, 9.146, 11.555], [2.637, 13.717, 11.562], [5.294, 18.286, 11.528], [0.899, 1.544, 12.806], [3.538, 6.121, 12.776], [6.179, 10.699, 12.798], [3.541, 15.276, 12.787], [6.19, 19.826, 12.779], [3.542, 3.015, 12.792], [0.898, 7.589, 12.778], [3.538, 12.165, 12.804], [6.19, 16.742, 12.777], [3.543, 21.294, 12.788], [3.492, 0.002, 12.821], [0.847, 4.56, 12.798], [3.486, 9.152, 12.802], [6.13, 13.709, 12.816], [3.511, 18.286, 12.753], [2.632, 1.521, 13.788], [5.281, 6.1, 13.789], [2.639, 10.672, 13.767], [5.289, 15.258, 13.791], [2.657, 19.782, 13.785], [5.278, 3.038, 13.766], [2.642, 7.609, 13.787], [5.27, 12.194, 13.784], [2.659, 16.785, 13.786], [5.29, 21.313, 13.791], [2.524, 7.99, 16.202], [5.151, 5.589, 16.191], [2.482, 3.591, 15.783], [2.512, 13.494, 15.723], [5.163, 9.974, 15.775], [2.142, 18.25, 15.89], [4.963, 15.75, 16.142], [2.522, 23.007, 15.743], [4.954, 20.664, 16.116], [5.108, 8.008, 18.508], [2.442, 5.557, 18.522], [-0.194, 2.622, 17.838], [5.184, 13.017, 17.993], [2.5, 10.967, 17.813], [4.931, 18.219, 18.518], [2.279, 15.68, 18.365], [5.12, 23.385, 18.013], [2.273, 20.787, 18.336], [2.421, 8.051, 20.67], [5.061, 5.511, 20.67], [2.421, 2.971, 20.67], [2.421, 13.131, 20.67], [5.061, 10.591, 20.67], [2.421, 18.21, 20.67], [5.061, 15.67, 20.67], [2.421, 23.29, 20.67], [5.061, 20.75, 20.67], [5.061, 8.051, 23.147], [2.421, 5.511, 23.147], [-0.218, 2.971, 23.147], [5.061, 13.131, 23.147], [2.421, 10.591, 23.147], [5.061, 18.21, 23.147], [2.421, 15.67, 23.147], [5.061, 23.29, 23.147], [2.421, 20.75, 23.147]]}, "notes_on_the_results": {"warnings": ["To fit the cell, the film's area is enlarged by over 5%. The metal's surface energy is that strained film's. The comparison with measurements used unstrained ones, so it doesn't test this one.", "The work to part, the contact angle and any cap on the work of adhesion are the strained film's too. A thick film or a drop would shed the strain, and its values would need a less strained cell."]}, "run_times": ["search of a film's placings with PET-MAD (126 atoms): 47 s on 16 vCPUs (AMD EPYC).", "r²SCAN+rVV10 relaxation of a slab, 5 runs (36 to 126 atoms): 60 to 486 s each on 16 vCPUs (AMD EPYC, Intel Xeon).", "r²SCAN+rVV10 relaxation of a metal's crystal and slab, 2 runs (8 atoms): 26 to 36 s each on 16 vCPUs (Intel Xeon)."]}